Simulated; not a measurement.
{"formula": "BaGa2O4", "space_group": "P6_3", "property": "relaxed structure and formation energy", "method": {"name": "r²SCAN", "program": "dft", "known_error": "On oxides and halides in our tests, it missed measured formation enthalpies by 0.07 eV per atom and volumes by 1% on average. Its competing phases and elements may have used any of our builds. Put on one zero, their energies agreed within 0.13 meV per atom in nine of ten, but about one magnetic run in fifty ended in another state."}, "notes": ["A learned potential took the relaxation's first steps, and DFT finished it. No distortion of lower symmetry was looked for, except any that an order of spins or orbitals brings, so the crystal may be unstable against one.", "The hull is built from a list of measured and predicted phases of these elements, in the same method. Most of those were relaxed by a learned potential and then loosely by DFT, which in a few left the potential's cell as it was.", "A label such as Ba1 counts that element's sites, in the structure's order.", "The formation energy is relative to bcc Ba, α-Ga and O₂ molecules.", "The relaxed crystal is itself among the listed phases, one from the Materials Project.", "The gap in r²SCAN is typically 20 to 30% too narrow, by our tests."], "values": {"formation_energy_eV_per_atom": -2.448, "energy_above_hull_meV_per_atom": 6, "cohesive_energy_eV_per_atom": 5.17, "band_gap_eV": 3.76, "gap_is_direct": true, "least_direct_gap_eV": 3.76, "density_g_per_cm3": 5.15, "volume_Å3_per_atom": 15.7, "magnetic_order": "none", "dimensions_of_bonding": 3, "is_polar": true, "nearest_neighbours_Å": {"Ga–O": 1.82, "Ba–O": 2.62}, "neighbours": {"Ba1": "9 O (3 at 2.73, 3 at 2.94 and 3 at 3.02 Å)", "Ba2": "8 O at 2.62 to 3.36 Å [4 more O at 4.00 to 4.08 Å]", "Ga1, Ga2, Ga3 and Ga4": "4 O at 1.82 to 1.87 Å [GaO₄ tetrahedron, angles 101 to 118°]", "O1": "2 Ga at 1.86 and 1.87 Å (180° apart) and 3 Ba at 2.93 Å", "O2": "2 Ga at 1.84 and 1.85 Å (120° apart) and 2 Ba at 2.62 and 3.36 Å", "O3, O4, O5 and O6": "2 Ga at 1.82 to 1.85 Å (122 to 135° apart) and 2 Ba at 2.64 to 3.05 Å"}, "shortest_distances_of_other_pairs_Å": {"Ga–Ga": 3.2, "Ba–Ga": 3.41}, "lowest_mixture_of_other_formulas": [{"formula": "Ba2Ga6O11", "space_group": "Pnnm", "share_of_atoms": 0.543, "formation_energy_eV_per_atom": -2.368, "structure_is_from": "the Materials Project"}, {"formula": "Ba3Ga4O9", "space_group": "P-1", "share_of_atoms": 0.457, "formation_energy_eV_per_atom": -2.528, "structure_is_from": "the Materials Project"}], "energy_above_that_mixture_meV_per_atom": -6}, "structure": {"cell": {"a": 10.719, "c": 8.836}, "sites": [["Ba", "2a", 0, 0, 0], ["Ba", "6c", 0.018, 0.5078, 0.4805], ["Ga", "2b", "1/3", "2/3", 0.283], ["Ga", "2b", "1/3", "2/3", 0.7056], ["Ga", "6c", 0.1493, 0.8258, 0.7879], ["Ga", "6c", 0.152, 0.8228, 0.1726], ["O", "2b", "1/3", "2/3", 0.4947], ["O", "6c", 0.0014, 0.6851, 0.6728], ["O", "6c", 0.0072, 0.8327, 0.271], ["O", "6c", 0.0763, 0.7721, 0.9804], ["O", "6c", 0.1696, 0.6672, 0.2295], ["O", "6c", 0.1746, 0.4955, 0.7631]], "relaxed_in": "r²SCAN", "before_relaxation": {"source": "a calculated one from the Materials Project", "space_group": "P6_3", "cell": {"a": 10.86, "c": 9.002}, "sites": [["Ba", "2a", 0, 0, 0], ["Ba", "6c", 0.0202, 0.5042, 0.4879], ["Ga", "2b", "1/3", "2/3", 0.285], ["Ga", "2b", "1/3", "2/3", 0.7055], ["Ga", "6c", 0.1533, 0.8268, 0.7907], ["Ga", "6c", 0.1556, 0.826, 0.1795], ["O", "2b", "1/3", "2/3", 0.4958], ["O", "6c", 0.0005, 0.6774, 0.6881], ["O", "6c", 0.0047, 0.8334, 0.2663], ["O", "6c", 0.088, 0.7792, 0.9848], ["O", "6c", 0.169, 0.6684, 0.2363], ["O", "6c", 0.1717, 0.4964, 0.7584]]}}, "notes_on_the_results": {"notes": ["Through its 9 O, Ba1 shares faces with 2 Ba, edges with 6 Ga, and corners with 3 Ba and 6 Ga. Through its 8 O, Ba2 shares faces with 2 Ba, edges with 4 Ga, and corners with 3 Ba and 8 Ga. Through their 4 O, Ga1 and Ga2 each share edges with 3 Ba, and corners with 3 Ba and 4 Ga (Ga–O–Ga 124 to 180°). Through their 4 O, Ga3 and Ga4 each share edges with 2 Ba, and corners with 4 Ba and 4 Ga (Ga–O–Ga 120 to 135°).", "The crystal lies 6 meV per atom above another structure of this formula, one built by analogy with a form of BaFe₂O₄, in space group Cmc2_1. That structure has a formation energy of −2.454 eV per atom and 15.3 Å³ per atom, and is listed with 28 atoms in its primitive cell. On its own mesh of k-points, that structure's gap is 3.9 eV in r²SCAN.", "No moments survive from a start with parallel spins.", "The band gap is direct, at Γ."]}, "run_times": {"relaxation_and_ground_state": ["The learned potential PET-MAD, first guess at the structure, which DFT may not use (56 atoms): 14 s on 4 vCPUs (AMD EPYC).", "r²SCAN single point (56 atoms, 3×3×3 k-mesh, spin-polarised): 67 s on 4 vCPUs (Intel Xeon 6975P-C).", "r²SCAN single point (56 atoms, 80 k-points): 49 s on 16 vCPUs (Intel Xeon).", "r²SCAN relaxation (56 atoms, 3×3×3 k-mesh, 4 steps): 58 s on 4 vCPUs (Intel Xeon 6975P-C).", "r²SCAN single point with band energies (56 atoms, 3×3×3 k-mesh, bands at 32 k-points): 60 s on 16 vCPUs (AMD EPYC).", "r²SCAN single point with band energies (56 atoms, 3×3×3 k-mesh, bands at 4 k-points): 50 s on 4 vCPUs (AMD EPYC 9R45).", "Together these used 42 vCPU-minutes."]}}